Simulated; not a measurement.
{"formula": "Hf2Fe", "space_group": "Fd-3m", "property": "magnetic moments under pressure", "method": {"name": "r²SCAN, from cells of slightly less and more volume with the shape and atoms relaxed, at 0 K", "program": "dft", "known_error": "In our tests of r²SCAN on three strongly magnetic metals, the net moment's fall with pressure was within 12% of the measured one in two of them, but three times too small in YFe₂, and in 29 crystals whose d ln m/d ln V was 1 or more, another meta-GGA found no magnetic order in half, and typically differed by a factor of two in the rest."}, "notes": ["The values leave out spin–orbit coupling.", "The remaining notes are on the crystal's structure and ground state.", "r²SCAN puts the magnetic metals Cr, Fe and Co too low in energy beside many of their compounds, so one that has been made can seem unstable, most of all where that element is among its competing phases.", "r²SCAN can give a metal moments that are too large, or that the real one lacks, and can choose the wrong order."], "caution": "The crystal's structure or ground state is in some doubt; see the notes after the results.", "structure": {"origin_choice": 2, "cell": {"a": 12.056}, "sites": [["Hf", "16c", 0, 0, 0], ["Hf", "48f", 0.4358, 0.125, 0.125], ["Fe", "32e", 0.2132, 0.2132, 0.2132]], "relaxed_in": "r²SCAN", "starting_structure": "a measured one from the Crystallography Open Database"}, "values": {"log_moment_slope_with_log_volume": 1.94, "hydrostatic_bulk_modulus_GPa": 122}, "ground_state": {"method": "r²SCAN", "program": "dft", "energy_above_hull_meV_per_atom": 81, "magnetic_order": "antiferromagnetic"}, "notes_on_the_results": {"notes": ["With 2% less and more volume (steps of 0.02 in ln V), and the shape and atoms relaxed, in the same magnetic order, the pressure changes by +2.54 and −2.35 GPa, which is a bulk modulus of 122 GPa.", "The integral of the spin density's size, which is 1.01 μB per atom, changes by −3.97% when squeezed and by +3.80% when stretched, so d ln m/d ln V is 1.94.", "The remaining notes are on the crystal's structure and ground state.", "In its magnetic order, a distortion strains the crystal by up to 0.2% and shifts atoms by up to 0.03 Å, which is averaged out in the structure that is given."]}, "run_times": {"this_property": ["r²SCAN relaxation in a fixed cell, 6 runs (48 atoms, 96 k-points, spin-polarised): from 7.5 min (3 steps) to 12 min (4 steps) on 16 vCPUs (AMD EPYC), summing to 63 min."]}}